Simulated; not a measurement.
{"material": "A free film of β (C2/m) Ga2O3 with (010) faces, 10 layers of cations thick, at its crystal's own lattice, with 2 × (NH3 taken up) on each face of the cell", "series": ["A free film of β (C2/m) Ga2O3 with (010) faces, 10 layers of cations thick, at its crystal's own lattice, with both faces ended alike. What changes is the ending.", "A free film of β (C2/m) Ga2O3 with (010) faces, 10 layers of cations thick, at its crystal's own lattice, with n × (NH3 taken up) on each face of the cell. What changes is the number n."], "method": "Plane-wave PAW DFT in VASP 6.6.1, with static nuclei and a 600 eV cutoff, on a neutral periodic film of Ga40O60H12N4 with 14 Å of vacuum and a dipole correction. It was cut from the crystal's r²SCAN+rVV10 structure (indexed on a cell of 12.246, 3.042 and 5.813 Å at 90.0°, 103.8° and 90.0°), with a face of 5.813 × 12.242 Å at 76.3°. Energies are on a 3×1 k-mesh that is shifted off Γ. There is no vibrational energy, substrate or electrode. The learned potential PET-MAD, with an electrostatic term of ours, relaxed 2560 arrangements of a face on 4 cuts of the crystal, with the inside held, and then 112 whole films. With its steps, r²SCAN+rVV10 relaxed 8 structures, and this is the lowest that keeps the phase. The others ended +0.27, +0.32, +0.34, +0.36, +0.37, +0.38 and +0.39 eV from it. No larger cell was searched, and no other phase unless the film fell into it. Every atom was free, with no symmetry. The other functionals' values are single points on that structure and on its crystal's. By our own marks, a film keeps its phase if at most a twentieth of its middle layers' bonds break, as few are new, and as vectors they lie within 0.35 Å of the crystal's on average. A bond that moves by over 1.2 Å counts as broken.", "known_errors": ["r²SCAN+rVV10's adsorption energies of water, with no vibrations, against 10 heats measured on oxides' powders: 39% off on average (our mark is 25%), and 10 are too large in size; the changes between them are 59% off (mark 50%), and 26 of 33 go the right way. This missed our marks.", "r²SCAN+rVV10's adsorption energies of water and ammonia, with no vibrations, against 6 from thermal desorption off single faces of TiO2 and MgO: 24% off on average (our mark is 25%), and 5 are too large in size; the changes between them are 40% off (mark 50%), and 6 of 6 go the right way. This met our marks.", "r²SCAN+rVV10's surface energies with water, against 7 measured on powders: 62% off on average (our mark is 25%), and 0 are too large in size; the changes between them are 92% off (mark 50%), and 13 of 17 go the right way. This missed our marks.", "The crystals' ionisation energies in HSE06, one-shot or self-consistent, against 9 from photoemission on oxides and GaN: 7% off on average (our mark is 10%), and 3 are too large in size; the changes between them are 71% off (mark 50%), and 24 of 27 go the right way. This missed our marks.", "A search with twice the effort, from another seed, found a lower form, by over 0.02 J/m², in 3 of 34 films with an ending or moved ions that keep their phase. The largest gain was 0.09 J/m², or 8% of their mean surface energy.", "The records give the forms so found, but a film with no such start may have missed as much.", "With hydrogen on the faces, the levels depend on which of several nearly tied arrangements is lowest. In 33 of our first 94 watered films with several forms, those within 0.1 eV of each other differed by over 0.5 eV in the vacuum's step, and by up to 1.9 eV, or 30% of an ionisation energy.", "In PBEsol, Quantum ESPRESSO's energies for each area differ from VASP's by 1.1% on average, in 82 of our bare films.", "On average over the 11 of our bare Ga2O3 films that had both, one-shot HSE06 differs from self-consistent HSE06 by 0.3% in the energy for each area, +0.09 eV (+1.2%) in the ionisation energy and +0.02 eV (+0.5%) in the gap."], "thickness_at_the_crystal's_density_nm": 1.52, "r²SCAN+rVV10_phase": "Of the 120 bonds that its middle has as cut, it has broken 2, and it has made 0 new. As vectors they lie 0.07 Å from the crystal's. The coordination there is 4.9. So it keeps its phase.", "energies": {"about": "The film's energy over that of its crystal and the gases, for the area of its two faces, so it's their mean. The cell takes up 4 NH3, as free molecules at 0 K.", "surface_energy_J_per_m2": {"r²SCAN+rVV10": 0.879, "r²SCAN": 0.735, "PBEsol": 0.579, "LDA": 0.593, "spread_as_percent_of_the_main_value": 34}, "the_compound's_usual_phase": "β (C2/m)", "the_film's_energy_over_that_phase's_crystal_and_the_gases_meV_per_cation": {"r²SCAN+rVV10": 189.8, "r²SCAN": 158.6, "PBEsol": 125.0, "LDA": 127.9}, "coverage": "2.89 × (NH3 taken up) per nm²", "energy_of_the_change_from_the_bare_film_eV": {"for": "each (NH3 taken up)", "r²SCAN+rVV10": -1.945, "r²SCAN": -1.71, "PBEsol": -1.688, "LDA": -2.212, "methods_agree_on_the_sign": "yes"}}, "r²SCAN+rVV10_stress": {"about": "The film's stress beyond its crystal's, as the mean of its two faces. It's positive where a face would shrink, and x is along the cell's first axis.", "surface_stress_N_per_m": {"xx": 0.1, "yy": -0.54, "xy": 0.39}}, "levels_eV": {"the_top's_vacuum_over_the_bottom's": {"r²SCAN+rVV10": 0.0, "r²SCAN": 0.0, "PBEsol": 0.0, "LDA": 0.0}}, "r²SCAN+rVV10_structure": {"about": "Coordinations are Hoppe's effective ones, with their weighted bond lengths. An anion's charge is Bader's, with its hydrogens'. A face's anions are those down to 1.2 Å under its outer layer of cations.", "space_group_within_0.05_A": "Pc", "its_cut_leaves_two_like_faces": true, "the_crystal": {"coordination": 4.9, "bond_A": 1.931, "bader_charge_e": 1.95, "anions": ["4 O on 3 cations at 1.89 Å, -1.30 e", "2 O on 4 cations at 2.01 Å, -1.30 e"]}, "layers_of_cations_from_the_top": {"coordination": [4.1, 4.6, 4.8, 4.9, 4.9, 4.9, 4.9, 4.8, 4.6, 4.1], "bond_A": [1.878, 1.927, 1.919, 1.93, 1.928, 1.928, 1.93, 1.919, 1.927, 1.878], "bader_charge_e": [1.86, 1.93, 1.95, 1.96, 1.96, 1.96, 1.96, 1.95, 1.93, 1.86]}, "spacings_between_them_A": [1.33, 1.644, 1.472, 1.554, 1.495, 1.554, 1.473, 1.644, 1.329], "their_changes_from_the_crystal's_percent": [-12.6, 8.1, -3.2, 2.2, -1.7, 2.2, -3.2, 8.1, -12.6], "each_face's_anions_and_any_foreign_ones_inside": {"top": ["2 NH2 on 2 cations at 1.98 Å, -0.46 e", "2 O on 2 cations at 1.84 Å, -1.28 e", "2 O on 3 cations at 1.91 Å, -1.28 e", "1 OH on 1 cation at 1.89 Å, -0.69 e", "1 OH on 2 cations at 1.98 Å, -0.65 e"], "bottom": ["2 NH2 on 2 cations at 1.98 Å, -0.46 e", "2 O on 2 cations at 1.84 Å, -1.28 e", "2 O on 3 cations at 1.91 Å, -1.28 e", "1 OH on 1 cation at 1.89 Å, -0.69 e", "1 OH on 2 cations at 1.98 Å, -0.65 e"]}, "cell_A": [[5.813, 0.0, 0.0], [2.898, 11.894, 0.0], [0.0, 0.0, 31.5]], "fractional_positions": {"H": "0.1027 0.4497 0.7785; 0.8895 0.5677 0.7772; 0.8258 0.1113 0.7575; 0.1751 0.9733 0.7442; 0.6589 0.2822 0.7367; 0.4392 0.9965 0.7316; 0.9390 0.4965 0.2684; 0.1586 0.7820 0.2632; 0.6749 0.4732 0.2557; 0.3254 0.6112 0.2425; 0.3893 0.0675 0.2227; 0.6026 0.9495 0.2215", "N": "0.9988 0.5079 0.7594; 0.2667 0.0050 0.7218; 0.7664 0.5049 0.2782; 0.4986 0.0078 0.2405", "O": "0.8776 0.1809 0.7564; 0.4052 0.6605 0.7227; 0.5889 0.3543 0.7215; 0.7525 0.9893 0.7194; 0.8642 0.6952 0.7174; 0.1258 0.3167 0.7151; 0.2307 0.5017 0.6716; 0.7604 0.5057 0.6711; 0.3974 0.1707 0.6704; 0.5851 0.8274 0.6661; 0.9330 0.1587 0.6646; 0.0623 0.8369 0.6634; 0.5539 0.3396 0.6238; 0.4405 0.6614 0.6226; 0.1083 0.3267 0.6218; 0.7379 0.9994 0.6197; 0.2585 0.0002 0.6193; 0.8908 0.6764 0.6189; 0.7604 0.4966 0.5741; 0.2389 0.5031 0.5735; 0.3912 0.1748 0.5730; 0.6093 0.8270 0.5708; 0.9427 0.1656 0.5707; 0.0615 0.8360 0.5688; 0.5573 0.3357 0.5263; 0.4452 0.6644 0.5258; 0.1108 0.3272 0.5249; 0.8900 0.6740 0.5237; 0.7408 0.0040 0.5233; 0.2617 0.9978 0.5227; 0.7616 0.4978 0.4773; 0.2407 0.5040 0.4767; 0.3900 0.1740 0.4763; 0.6108 0.8272 0.4751; 0.9451 0.1644 0.4742; 0.0573 0.8357 0.4737; 0.5614 0.3360 0.4311; 0.4426 0.6655 0.4293; 0.1092 0.3269 0.4291; 0.8911 0.6748 0.4270; 0.7387 0.0030 0.4265; 0.2603 0.9966 0.4259; 0.3906 0.1763 0.3811; 0.7583 0.5001 0.3807; 0.2377 0.4993 0.3802; 0.6081 0.8267 0.3781; 0.9403 0.1614 0.3773; 0.0537 0.8396 0.3762; 0.5619 0.3368 0.3366; 0.4327 0.6586 0.3354; 0.0848 0.3273 0.3339; 0.8972 0.6706 0.3296; 0.2601 0.0057 0.3288; 0.7305 0.0016 0.3283; 0.6255 0.8166 0.2849; 0.3638 0.1951 0.2826; 0.2522 0.4892 0.2806; 0.0886 0.8542 0.2785; 0.9047 0.1605 0.2773; 0.3772 0.6807 0.2436", "Ga": "0.8437 0.4240 0.7198; 0.1618 0.5943 0.7194; 0.1101 0.1664 0.7135; 0.8304 0.8421 0.7042; 0.6043 0.6631 0.6761; 0.3544 0.3396 0.6727; 0.7016 0.0800 0.6703; 0.2829 0.9202 0.6689; 0.7954 0.4136 0.6234; 0.1976 0.5885 0.6225; 0.1532 0.1617 0.6185; 0.8490 0.8381 0.6149; 0.6540 0.6584 0.5746; 0.3458 0.3420 0.5746; 0.7047 0.0902 0.5721; 0.2979 0.9117 0.5711; 0.7967 0.4103 0.5257; 0.2036 0.5911 0.5252; 0.1544 0.1597 0.5226; 0.8455 0.8414 0.5215; 0.3455 0.3414 0.4785; 0.6544 0.6597 0.4774; 0.7036 0.0911 0.4748; 0.2967 0.9103 0.4743; 0.7978 0.4116 0.4289; 0.2046 0.5902 0.4279; 0.8458 0.8420 0.4254; 0.1539 0.1583 0.4254; 0.3488 0.3380 0.3851; 0.6531 0.6617 0.3815; 0.6974 0.0884 0.3775; 0.2952 0.9136 0.3766; 0.7826 0.4201 0.3311; 0.2013 0.5798 0.3297; 0.8542 0.8396 0.3273; 0.1039 0.1631 0.3238; 0.3301 0.3420 0.2958; 0.6097 0.6663 0.2865; 0.6614 0.0942 0.2805; 0.3434 0.9239 0.2802"}}, "run_times": ["a crystal's r²SCAN+rVV10 relaxation in VASP, with steps from PET-MAD (10 atoms): 616 s on 16 vCPUs (AMD EPYC).", "a search of the faces with the learned potential PET-MAD, 12 runs (100 to 116 atoms): 266 to 1,573 s each on 16 vCPUs (AMD EPYC, Intel Xeon).", "a film's r²SCAN+rVV10 relaxation in VASP, with steps from PET-MAD, 15 runs (100 to 116 atoms): 1,239 to 3,186 s each on 32 vCPUs (AMD EPYC, Intel Xeon).", "relaxations with the learned potential PET-MAD, 6 runs (100 to 116 atoms): 37 to 71 s each on 8 vCPUs (AMD EPYC, Intel Xeon).", "a film's single points in VASP, in r²SCAN+rVV10, r²SCAN, PBEsol and the LDA, with Bader's charges by critic2, 2 runs (100 to 116 atoms): 3,242 to 4,169 s each on 32 vCPUs (AMD EPYC).", "a crystal's single points in VASP, in r²SCAN+rVV10, r²SCAN, PBEsol and the LDA, with Bader's charges by critic2 (10 atoms): 716 s on 8 vCPUs (AMD EPYC).", "a crystal's single points in VASP, in r²SCAN+rVV10, r²SCAN, PBEsol and the LDA, with Bader's charges by critic2 (10 atoms): 281 s on 16 vCPUs (Intel Xeon).", "a molecule's r²SCAN+rVV10 relaxation in VASP, and its single points in the other functionals (4 atoms): 344 s on 16 vCPUs (Intel Xeon).", "a crystal's one-shot HSE06 single point in VASP, after one in r²SCAN+rVV10, 2 runs (10 atoms): 464 to 1,780 s each on 16 vCPUs (AMD EPYC)."]}